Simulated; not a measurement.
{"formula": "Pd6CuZn3", "space_group": "P2_1/m", "property": "plasma frequency and Fermi velocity", "method": {"name": "r²SCAN", "program": "The DFT code and BoltzTraP2 26.3.1", "known_error": "In our tests on 28 metals, its plasma frequencies missed the measured ones by 13% in the median and were mostly too high, most of all in the magnets Fe and FeSn, at 1.7 and 2.6 times the measured."}, "notes": ["BoltzTraP2 interpolated the bands from 3938 irreducible k-points. The sums over the Fermi surface are at 300 K, without spin–orbit coupling. The plasma frequency is Drude's, unscreened. All electrons are taken to have one mean free path λ, which isn't calculated. Correlations that make electrons heavier are left out."], "values": {"plasma_frequency_eV": 4.31, "rms_fermi_velocity_1e5_m_per_s": 7.08, "resistivity_times_mean_free_path_1e-16_ohm_m2": 19.8, "lowest_plasma_frequency_eV": 3.91, "highest_plasma_frequency_eV": 4.7, "resistivity_times_mean_free_path_along_best_axis_1e-16_ohm_m2": 17.0, "resistivity_times_mean_free_path_along_worst_axis_1e-16_ohm_m2": 22.7}, "structure": {"cell": {"a": 7.448, "b": 4.283, "c": 9.127, "beta": 105.45}, "sites": [["Pd", "2e", 0.0388, 0.25, 0.4055], ["Pd", "2e", 0.2497, 0.25, 0.9952], ["Pd", "2e", 0.3507, 0.25, 0.301], ["Pd", "2e", 0.4308, 0.25, 0.6072], ["Pd", "2e", 0.6585, 0.25, 0.1982], ["Pd", "2e", 0.8599, 0.25, 0.809], ["Cu", "2e", 0.5512, 0.25, 0.9001], ["Zn", "2e", 0.1471, 0.25, 0.7042], ["Zn", "2e", 0.7357, 0.25, 0.5117], ["Zn", "2e", 0.9538, 0.25, 0.1027]], "relaxed_in": "r²SCAN", "starting_structure": "a calculated one from the Alexandria database"}, "ground_state": {"method": "r²SCAN", "program": "dft", "energy_above_hull_meV_per_atom": 33, "magnetic_order": "none"}, "notes_on_the_results": {"notes": ["The plasma frequency is 4.70 eV at 16° from a, 4.29 along b and 3.91 at 16° from the normal to the ab plane, with a root mean square of 4.31. On their own k-mesh, these sums have 0.20 states per eV and atom at the Fermi level.", "The resistivity times λ is 17.0 × 10⁻¹⁶ Ω m² at 20° from [10−1], 20.6 along b and 22.7 at 8° from [101], with a harmonic mean of 19.8."]}, "run_times": {"this_property": ["r²SCAN single point with band energies, 17 runs (20 atoms, 168 k-points): from 28 s (bands at 562 k-points) to 2.1 min (bands at 563 k-points) on 16 vCPUs, summing to 22 min.", "BoltzTraP2, band interpolation and Boltzmann transport, 4 runs (20 atoms, 8 bands): from 5 s (80 irreducible k-points) to 11 s (1,441 irreducible k-points) on 4 vCPUs (AMD EPYC), summing to 30 s.", "BoltzTraP2, band interpolation and Boltzmann transport (20 atoms, 8 bands, 3,938 irreducible k-points): 34 s on 32 vCPUs (AMD EPYC).", "Together these used 6.2 vCPU-hours."]}}